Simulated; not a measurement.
{"formula": "CaTiSn(PO4)3", "space_group": "R3c", "property": "relaxed structure and formation energy", "method": {"name": "r²SCAN+U (U = 1.4 eV on Ti)", "program": "dft", "known_error": "On oxides and halides with a U in our tests, it missed measured formation enthalpies by 0.03 eV per atom and volumes by 1% on average. Its competing phases and elements may have used any of our builds. Put on one zero, their energies agreed within 0.13 meV per atom in nine of ten, but about one magnetic run in fifty ended in another state."}, "notes": ["A learned potential took the relaxation's first steps, and DFT finished it. No distortion of lower symmetry was looked for, except any that an order of spins or orbitals brings, so the crystal may be unstable against one.", "The values with spin–orbit coupling rest on a further run, with no atom moved and the spins started along c. All the others leave it out.", "The hull is built from a list of measured and predicted phases of these elements, in the same method. Most of those were relaxed by a learned potential and then loosely by DFT, which in a few left the potential's cell as it was.", "The energies of the metals with a U, and of O₂, F₂ and Cl₂, each have a shift that is fitted to measured formation enthalpies.", "A label such as O1 counts that element's sites, in the structure's order.", "Our list of phases has no other structure of this formula, so none was compared.", "The relaxed crystal is itself among the listed phases, one from the Materials Project.", "In our tests on six oxides and oxyhalides of Ti or V with one d electron, the gap in r²SCAN with a U was 0.1 to 0.7 eV too narrow in three, but about 0.8 too wide in the three whose measured gaps are only 0.1 to 0.2 eV.", "r²SCAN+U can choose the wrong magnetic order, or give one to a crystal that really has none.", "A U can give moments to a compound with one d electron that really has none, as it does the metal SrVO₃, and VO₂, whose ions really pair."], "caution": "Some of these results are doubtful; see the notes after them.", "structure": {"cell": {"a": 8.71, "c": 21.933}, "sites": [["Ca", "6a", 0, 0, 0.0002], ["Ti", "6a", 0, 0, 0.1425], ["Sn", "6a", 0, 0, 0.3494], ["P", "18b", -0.003, 0.2917, 0.2455], ["O", "18b", 0.0022, 0.1981, 0.1883], ["O", "18b", 0.0201, 0.1835, 0.9136], ["O", "18b", 0.1442, 0.4569, 0.9713], ["O", "18b", 0.1624, 0.4764, 0.2467]], "relaxed_in": "r²SCAN+U (U = 1.4 eV on Ti)", "before_relaxation": {"source": "a calculated one from the Materials Project", "space_group": "R3c", "cell": {"a": 8.78, "c": 22.241}, "sites": [["Ca", "6a", 0, 0, 0], ["Ti", "6a", 0, 0, 0.1426], ["Sn", "6a", 0, 0, 0.3493], ["P", "18b", 0.0007, 0.2925, 0.2455], ["O", "18b", 0.0092, 0.1981, 0.1891], ["O", "18b", 0.0198, 0.1863, 0.9131], ["O", "18b", 0.1403, 0.4574, 0.9715], ["O", "18b", 0.1671, 0.4776, 0.2466]]}}, "values": {"formation_energy_eV_per_atom": -2.728, "energy_above_hull_meV_per_atom": 17, "band_gap_eV": 1.62, "gap_is_direct": true, "least_direct_gap_eV": 1.62, "density_g_per_cm3": 3.4, "volume_Å3_per_atom": 13.34, "magnetic_order": "ferromagnetic", "kind_of_order_is_decided_in_this_method": false, "net_moment_μB_per_formula_unit": 1.0, "formation_energy_with_spin_orbit_eV_per_atom": -2.727, "band_gap_with_spin_orbit_eV": 1.62, "dimensions_of_bonding": 3, "is_polar": true, "nearest_neighbours_Å": {"P–O": 1.51, "Ti–O": 1.99, "Sn–O": 2.0, "Ca–O": 2.36}, "neighbours": {"Ca": "6 O (3 at 2.36 and 3 at 2.43 Å)", "Ti": "6 O (3 at 1.99 and 3 at 2.09 Å) [TiO₆ octahedron, angles 82 to 97°]", "Sn": "6 O (3 at 2.00 and 3 at 2.07 Å) [SnO₆ octahedron, angles 79 to 98°]", "P": "4 O at 1.51 to 1.56 Å", "O1": "1 P at 1.51 Å and 1 Ti at 1.99 Å (P–O–Ti 154°)", "O2": "1 P at 1.56 Å, 1 Sn at 2.07 Å (P–O–Sn 136°) and 1 Ca at 2.43 Å", "O3": "1 P at 1.54 Å and 1 Sn at 2.00 Å (P–O–Sn 150°)", "O4": "1 P at 1.53 Å, 1 Ti at 2.09 Å (P–O–Ti 140°) and 1 Ca at 2.36 Å"}, "shortest_distances_of_other_pairs_Å": {"Ca–Ti": 3.12, "Ca–Sn": 3.31}, "lowest_mixture_of_other_formulas": [{"formula": "CaTi4(PO4)6", "space_group": "R-3", "share_of_atoms": 0.486, "formation_energy_eV_per_atom": -2.91, "structure_is_from": "the Materials Project"}, {"formula": "Ca2P2O7", "space_group": "P4_1", "share_of_atoms": 0.229, "formation_energy_eV_per_atom": -3.098}, {"formula": "SnPO4", "space_group": "P2_1/c", "share_of_atoms": 0.208, "formation_energy_eV_per_atom": -2.233, "structure_is_by_analogy": true}, {"formula": "Sn3(PO4)2", "space_group": "P2_1/c", "share_of_atoms": 0.045, "formation_energy_eV_per_atom": -2.084, "structure_is_from": "the Materials Project"}, {"formula": "SnO2", "space_group": "P4_2/mnm", "share_of_atoms": 0.031, "formation_energy_eV_per_atom": -1.968, "structure_is_from": "the Materials Project"}], "energy_above_that_mixture_meV_per_atom": 17}, "notes_on_the_results": {"notes": ["Another state ties with parallel spins, which are shown by convention.", "The lowest orders that were compared lie within 1 meV per magnetic atom of each other, so in this method the crystal would order only below about 10 K, if at all, unless other pairs of spins couple more strongly.", "Through its 6 O, Ca shares faces with 1 Ti and 1 Sn, and corners with 6 P. Through its 6 O, Ti shares a face with 1 Ca, and corners with 6 P. Through its 6 O, Sn shares a face with 1 Ca, and corners with 6 P. Through its 4 O, P shares corners with 2 Ca, 2 Ti and 2 Sn.", "The formation energy is relative to fcc Ca, Ti's fitted energy, grey Sn, black P (measured enthalpies usually start from red P or else from white P, which lies higher) and O₂'s fitted energy.", "The magnetic order is undecided, since the lowest states are too close to rank with confidence.", "The gap depends on the order: in r²SCAN+U and on the same k-points, another state, with opposed spins and no net moment, has a gap that is 0.06 eV wider.", "Occupations of the d shells' natural orbitals, out of 1 for each spin, with U = 1.4 eV on Ti: Ti, majority 0.98, 0.20 × 2, 0.10 × 2 and minority 0.19 × 2, 0.09 × 2, 0.06.", "The electrons with a U may settle in several states, and this is the lowest that a search found in this cell.", "The band gap is direct, at Γ. Both edges of the gap belong to the majority spin."]}, "run_times": {"relaxation_and_ground_state": ["The learned potential PET-MAD, first guess at the structure, which DFT may not use (36 atoms): 17 s on 4 vCPUs (AMD EPYC).", "r²SCAN+U single point, 6 runs (36 atoms): from 17 s (3×3×3 k-mesh, light settings) to 42 s (3×3×3 k-mesh, spin-polarised) on 4 vCPUs (AMD EPYC), summing to 2.9 min.", "r²SCAN+U single point, 7 runs (spin-polarised): from 12 s (36 atoms, 32 k-points, light settings) to 35 s (36 atoms, 108 k-points) on 16 vCPUs (AMD EPYC), summing to 3.0 min.", "r²SCAN+U search for the lowest filling of the orbitals, 2 runs (36 atoms, 9 k-points, spin-polarised, light settings): 31 s to 3.0 min each on 4 vCPUs (AMD EPYC).", "r²SCAN+U relaxation (36 atoms, 3×3×3 k-mesh, spin-polarised, 7 steps): 28 s on 16 vCPUs (AMD EPYC).", "r²SCAN+U single point with band energies, 3 runs (36 atoms, spin-polarised): from 21 s (16 k-points, bands at 10 k-points) to 62 s (108 k-points, bands at 35 k-points) on 16 vCPUs (AMD EPYC), summing to 2.0 min.", "r²SCAN+U+SOC single point with band energies (36 atoms, 16 k-points, bands at 10 k-points): 36 s on 16 vCPUs (AMD EPYC).", "Together these used 2.1 vCPU-hours."]}}